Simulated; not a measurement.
{"formula": "SrYCuS3", "space_group": "Cmcm", "property": "refractive index and optical absorption", "method": {"name": "r²SCAN by independent particles, moved to HSE06's gap, without excitons, local fields, phonons or spin–orbit coupling", "program": "dft", "known_error": "In our tests on 54 crystals with direct gaps over 1.2 eV, it missed the refractive index measured below the gap by 3% on average, while Abbe numbers were about a quarter too high, and absorption near the edge was often only half the measured."}, "notes": ["The onsets share the error of HSE06's gap. In our tests on 80 compounds of Cu or Ag, HSE06 missed the measured gap by 0.35 eV on average, and was usually too narrow.", "Coordinates of k are in the reciprocal axes of the conventional cell.", "The remaining notes are on the crystal's structure and ground state.", "r²SCAN puts Cu's and Ag's filled d levels too high, so such a compound's gap is typically 0.6 to 1.1 eV too narrow, and can close."], "values": {"refractive_index_at_long_wavelengths": 2.4, "electronic_permittivity": 5.77, "refractive_index_at_589_nm": 2.54, "refractive_index_at_589_nm_by_polarisation": {"along a": 2.57, "along b": 2.48, "along c": 2.56}, "birefringence_at_long_wavelengths": 0.078, "birefringence_at_589_nm": 0.087, "abbe_number": null, "onset_of_direct_absorption_at_1_per_μm_eV": 2.93, "onset_above_band_gap_eV": 0.67, "onset_of_direct_absorption_at_10_per_μm_eV": 3.98, "direct_absorption_at_589_nm_per_μm": 0, "efficiency_of_an_ideal_solar_cell_0.5_μm_thick_by_direct_absorption_percent": 4.8}, "structure": {"cell": {"a": 3.935, "b": 13.002, "c": 10.223}, "sites": [["Sr", "4c", 0, 0.2515, 0.25], ["Y", "4a", 0, 0, 0], ["Cu", "4c", 0, 0.5276, 0.25], ["S", "4c", 0, 0.9245, 0.25], ["S", "8f", 0, 0.3638, 0.5701]], "relaxed_in": "r²SCAN", "starting_structure": "a calculated one from the Alexandria database"}, "ground_state": {"method": "r²SCAN", "program": "dft", "energy_above_hull_meV_per_atom": 0, "magnetic_order": "none"}, "notes_on_the_results": {"notes": ["Every transition is moved up by 0.76 eV, which makes the least direct gap 2.48 eV, as in HSE06. The band gap in HSE06 is 2.26 eV, and without phonons nothing is absorbed between the two.", "The transition across r²SCAN's least direct gap, at the zone-boundary point k = (0, 1, 0), is forbidden or nearly so: its Kane energy 2|p|²/m is under 0.01 eV. The first transition at that point whose mean Kane energy is 1 eV or more lies 1.65 eV higher.", "Direct absorption that is under 1 per μm, but can still matter in a thick piece, begins at the least direct gap of 2.48 eV.", "Some polarisation reaches 1 per μm at 2.91 eV, and at 3.18 eV all of them do, a spread of 0.27 eV. By axis, it is first reached at 3.00 eV along a, 2.91 eV along b and 3.18 eV along c.", "Up to 9 eV, the mean ε₂, smoothed, has peaks of 11 at 4.5 eV and 7.8 at 8.2 eV.", "The mean index rises by 0.1231 from 656 to 486 nm, for an Abbe number of 12.5, which doesn't count, since the crystal absorbs at or near those wavelengths.", "Sunlight (AM1.5G) offers 9.6 mA/cm² above the band gap of 2.26 eV, of which a film 500 nm thick on a mirror, with no reflection at its front, absorbs 2.7 by direct transitions. With only the radiative loss of a perfect absorber with that gap, a film's efficiency would be 4.8%."]}, "run_times": {"this_property": ["HSE06 single point (12 atoms, 48 k-points): 12 s on 16 vCPUs (AMD EPYC).", "r²SCAN single point with independent-particle optics, 2 runs (12 atoms, 80 k-points): 19 s (1 k-point for the optics, 41 empty bands) and 5.4 min (70 empty bands) on 4 vCPUs (AMD EPYC).", "Together these used 26 vCPU-minutes."]}}